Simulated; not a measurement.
{"formula": "CaPd3F9", "space_group": "Cc", "property": "electric field gradients and quadrupole couplings", "method": {"name": "r²SCAN", "program": "dft", "known_error": "In our tests on 74 crystals, none a known magnet or with a U, 83 quadrupole couplings lay typically 10% from the measured ones, but small ones can be far off, and in four salts with nearly degenerate d orbitals Fe's Mössbauer splittings were mostly 1.6 to 3 times too large."}, "notes": ["The gradients are for atoms at rest. Vzz is the tensor's principal value of largest size. A coupling is the size of eQVzz/h, for the isotope's tabulated quadrupole moment Q (Stone, IAEA, INDC(NDS)-0833, 2021). A site's number counts its element's sites in the structure's order.", "The gradients are those of the magnetic state, whose order, uneven filling of the orbitals or slight distortion can give a site a gradient or an asymmetry that the structure's symmetry forbids. Where it makes a site's atoms differ, the largest is given. An NQR line leaves out the hyperfine field of that order, which would split it.", "The remaining notes are on the crystal's structure and ground state.", "r²SCAN can choose the wrong magnetic order, or give one to a crystal that really has none."], "caution": "Some of these results are doubtful; see the notes after them.", "values": {"sites": {"Ca": {"Vzz_1e21_V_per_m2": -4.84, "asymmetry": 0.44, "Vzz_axis": "towards a neighbouring F", "isotope": "43Ca", "quadrupole_coupling_size_MHz": 4.78, "highest_NQR_line_MHz": 1.0}, "Pd1": {"Vzz_1e21_V_per_m2": null}, "Pd2": {"Vzz_1e21_V_per_m2": null}, "Pd3": {"Vzz_1e21_V_per_m2": null}, "F1": {"Vzz_1e21_V_per_m2": 19.1, "asymmetry": 0.29}, "F2": {"Vzz_1e21_V_per_m2": 11.2, "asymmetry": 0.16}, "F3": {"Vzz_1e21_V_per_m2": 13.3, "asymmetry": 0.6}, "F4": {"Vzz_1e21_V_per_m2": 14.5, "asymmetry": 0.45}, "F5": {"Vzz_1e21_V_per_m2": 25.1, "asymmetry": 0.06}, "F6": {"Vzz_1e21_V_per_m2": 14.0, "asymmetry": 0.62}, "F7": {"Vzz_1e21_V_per_m2": 13.6, "asymmetry": 0.68}, "F8": {"Vzz_1e21_V_per_m2": 17.9, "asymmetry": 0.18}, "F9": {"Vzz_1e21_V_per_m2": 14.4, "asymmetry": 0.4}}}, "structure": {"cell": {"a": 16.417, "b": 4.981, "c": 11.683, "beta": 128.84}, "sites": [["Ca", "4a", 0, 0.1899, 0], ["Pd", "4a", 0.1072, 0.2924, 0.4019], ["Pd", "4a", 0.2497, 0.0762, 0.2641], ["Pd", "4a", 0.3819, 0.2529, 0.1188], ["F", "4a", 0.018, 0.4317, 0.7207], ["F", "4a", 0.08, 0.4317, 0.5409], ["F", "4a", 0.1229, 0.094, 0.2497], ["F", "4a", 0.158, 0.05, 0.0494], ["F", "4a", 0.2498, 0.4564, 0.0197], ["F", "4a", 0.3409, 0.1093, 0.4777], ["F", "4a", 0.3758, 0.0866, 0.2737], ["F", "4a", 0.3915, 0.3848, 0.9704], ["F", "4a", 0.4708, 0.4536, 0.7975]], "relaxed_in": "r²SCAN", "starting_structure": "a calculated one from the Alexandria database"}, "ground_state": {"method": "r²SCAN", "program": "dft", "energy_above_hull_meV_per_atom": 98, "magnetic_order": "antiferromagnetic"}, "notes_on_the_results": {"notes": ["In 10²¹ V/m², Vzz comes out as −5.36 (asymmetry 0.58) at Pd1, −31.3 (asymmetry 0.12) at Pd2 and −11.8 (asymmetry 0.12) at Pd3. That isn't given as a value, since it's what is left of large parts that cancel, on which our codes have disagreed.", "The remaining notes are on the crystal's structure and ground state.", "The crystal's relaxation moved far from the starting structure.", "Without a U, the gap in r²SCAN of a compound with moments on an open d shell can be several times too narrow."]}, "run_times": {"this_property": ["r²SCAN single point with electric field gradients (26 atoms, 120 k-points, spin-polarised): 2.4 min on 16 vCPUs (AMD EPYC)."]}}